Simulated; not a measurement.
{"formula": "Ag2PbF6", "space_group": "P-1", "property": "orbital make-up of the electronic states", "method": {"name": "r²SCAN+rVV10, with Löwdin's projections of the states", "program": "our DFT code", "known_error": "In our tests on 61 crystals, our DFT code and VASP agreed within 0.05 eV on a centre and 1 point on a share nine times in ten, but another choice of orbitals often changes a share by 10 to 60% of itself, and typically moves a centre by 0.1 eV, or by 0.3 for an early metal's d and 0.7 for a metal's p."}, "notes": ["Our DFT code projects the states on free atoms' orbitals, made orthogonal by Löwdin's method, and our own script averages over energy, so counts and shares are approximate.", "A shell's centre is the mean energy of the middle 80% of its filled states, over all its element's atoms, and its marks are the means around their 10% and 90% points. Its count includes its share of the bonds, so a formally empty shell has one too.", "What a shell has below the lowest energy that is counted, as in the 2s bands of N, O and F, is left out, so its count can be short.", "Energies are from the valence-band top, and states are counted down to −12 eV, or −17 for Pb 6s. A shell may have gaps between its marks, so its centre is a mean and needn't be a level. Weight in a distant band can pull a mark far out, and the centre too.", "The shares of the highest filled and the lowest empty state are means over any states that are degenerate with them. Those within 0.3 eV can differ, since a flatter band nearby can outweigh that state.", "The rest of the states lies in shells that aren't named, such as most elements' outer s, or in no orbital, as between the atoms. Most metals' empty p shells aren't projected on, so their neighbours' counts and shares take in part of that weight.", "These states are calculated without spin–orbit coupling, which would split Pb 6p.", "The remaining notes are on the crystal's structure and ground state.", "Without a U, the gap in r²SCAN+rVV10 of a compound with moments on an open d shell can be several times too narrow.", "r²SCAN+rVV10 can choose the wrong magnetic order, or give one to a crystal that really has none."], "structure": {"cell": {"a": 4.168, "b": 5.409, "c": 6.709, "alpha": 111.01, "beta": 100.98, "gamma": 93.81}, "sites": [["Ag", "2i", 0.438, 0.2947, 0.6788], ["Pb", "1a", 0, 0, 0], ["F", "2i", 0.0578, 0.7265, 0.3048], ["F", "2i", 0.3365, 0.2569, 0.3565], ["F", "2i", 0.4767, 0.7502, 0.0189]], "relaxed_in": "r²SCAN+rVV10", "starting_structure": "a calculated one from the Alexandria database"}, "values": {"filled_shells": {"Ag 4d": {"electrons_per_atom": 9.3, "centre_eV": -2.51, "lower_mark_eV": -5.0, "upper_mark_eV": -0.9}, "Pb 6s": {"electrons_per_atom": 1.9, "centre_eV": -4.85, "lower_mark_eV": -7.2, "upper_mark_eV": -0.5}, "Pb 6p": {"electrons_per_atom": 0.6, "centre_eV": -3.91, "lower_mark_eV": -5.3, "upper_mark_eV": -1.7}, "F 2p": {"electrons_per_atom": 5.6, "centre_eV": -3.29, "lower_mark_eV": -5.3, "upper_mark_eV": -1.2}}, "shares_within_0.3_eV_of_the_valence_band_top_percent": {"F 2p": 47, "Ag 4d": 42, "Pb 6s": 7, "the rest": 4}, "shares_within_0.3_eV_of_the_conduction_band_bottom_percent": {"Ag 4d": 56, "F 2p": 39, "Pb 6p": 1, "Pb 6s": 1, "the rest": 3}, "shares_of_the_highest_filled_state_percent": {"F 2p": 50, "Ag 4d": 43, "Pb 6s": 5, "the rest": 2}, "shares_of_the_lowest_empty_state_percent": {"Ag 4d": 59, "F 2p": 37, "Pb 6p": 1, "the rest": 3}}, "ground_state": {"method": "r²SCAN+rVV10", "program": "our DFT code", "energy_above_hull_meV_per_atom": 62, "magnetic_order": "antiferromagnetic"}, "notes_on_the_results": {"notes": ["The remaining notes are on the crystal's structure and ground state.", "The crystal's relaxation began in space group C2/m with 9 atoms in the primitive cell, and didn't keep that symmetry.", "Another structure of this formula, one from Alexandria in space group P2_1/c, lies 18 meV per atom below the crystal."]}, "run_times": {"this_property": ["Our DFT code, r²SCAN+rVV10 single point with density of states (18 atoms, 5×5×5 k-mesh, 9×9×9 k-mesh for the density of states, spin-polarised): 2.4 min on 16 vCPUs (Intel Xeon)."]}}